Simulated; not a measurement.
{"formula": "MgSiO3", "space_group": "R-3", "property": "relaxed structure and ground state", "method": {"name": "HSEsol", "program": "dft", "in_general": "The crystal is relaxed with density functional theory in a plane-wave PAW code, using HSEsol, a hybrid of PBEsol with a quarter of exact exchange at short range, with spin. DFT starts from a learned potential's guess (PET-MAD or PET-OMat) where that lies near the starting structure, and from the starting structure too where the guess goes far. A few collinear magnetic orders are tried wherever a moment survives, and the relaxation keeps the starting symmetry unless such an order lowers it. All this is at 0 K, for perfectly ordered crystals, without zero-point energy, spin–orbit coupling, a Hubbard U or long-range dispersion forces. Here r²SCAN relaxes each crystal first and searches its magnetic orders. HSEsol then relaxes it again on a coarser k-mesh, and its energy is corrected to the usual mesh by the change that r²SCAN shows between the two. In HSE06, where we tested it, that leaves an error of about 2 meV per atom in an insulator, and up to 20 in a metal. Where both functionals give a crystal no moments and a gap of over 0.15 eV, and r²SCAN shows that the coarser mesh displaces its structure, that is corrected in the same way.", "caveats": ["HSEsol keeps HSE06's screening length, which HSE06's authors chose partly by its agreement with 13 solids' measured band gaps, and this crystal may have been among them."]}, "values": {"volume_Å3_per_atom": 8.59, "density_g_per_cm3": 3.88, "formation_energy_eV_per_atom": -2.946, "band_gap_eV": 8.32, "least_direct_gap_eV": 8.43, "magnetic_order": "none"}, "structure": {"cell": {"a": 4.7, "c": 13.474}, "sites": [["Mg", "6c", 0, 0, 0.1402], ["Si", "6c", 0, 0, 0.3419], ["O", "18f", 0.0115, 0.3811, 0.9264]], "relaxed_in": "HSEsol", "starting_structure": "a calculated one from the Materials Project", "before_relaxation": {"space_group": "R-3", "cell": {"a": 4.787, "c": 13.729}, "sites": [["Mg", "6c", 0, 0, 0.1396], ["Si", "6c", 0, 0, 0.3421], ["O", "18f", 0.0114, 0.3815, 0.9265]]}}, "notes_on_the_results": {"notes": ["Relaxed MgSiO₃: space group R-3, 10 atoms in the primitive cell, 8.59 Å³ per atom, 3.88 g/cm³", "Neighbours: Mg has 6 O (3 at 1.98 and 3 at 2.16 Å) [MgO₆ octahedron, angles 70 to 101°]. Si has 6 O (3 at 1.75 and 3 at 1.81 Å) [SiO₆ octahedron, angles 80 to 97°]. O has 2 Si at 1.75 and 1.81 Å and 2 Mg at 1.98 and 2.16 Å. The shortest Mg–Si distance is 2.72 Å, Si–Si 2.72 Å and Mg–Mg 2.81 Å.", "Formation energy: −2.946 eV per atom, from hcp Mg (space group P6_3/mmc), Si (space group Fd-3m) and O₂ molecules.", "Magnetism: no moments.", "r²SCAN had relaxed the crystal to 8.76 Å³ per atom.", "Band gap (HSEsol): 8.32 eV, indirect, from a point near k = (0.07, 0.18, 0.07) to Γ. The least direct gap is 8.43 eV, at Γ. On this structure r²SCAN's gap is 7.37 eV, and its least direct gap is 7.48 eV. Here k is in the reciprocal axes of the conventional cell."]}, "run_times": {"this_calculation": ["r²SCAN single point, 4 runs (10 atoms): from 3 s (50 k-points) to 6 s (448 k-points) on 4 vCPUs (Intel Xeon), summing to 18 s.", "r²SCAN relaxation (10 atoms, 100 k-points, 5 steps): 5 s on 4 vCPUs (Intel Xeon).", "HSEsol relaxation (10 atoms, 50 k-points, 6 steps): 40 s on 16 vCPUs (AMD EPYC).", "r²SCAN single point with band energies, 3 runs (10 atoms, 100 k-points): from 4 s (bands at 19 k-points) to 6 s (bands at 139 k-points) on 4 vCPUs, summing to 15 s.", "HSEsol single point with band energies (10 atoms, 4×4×4 k-mesh, bands at 1 k-point): 15 s on 16 vCPUs (AMD EPYC).", "Together these used 17 vCPU-minutes."]}}